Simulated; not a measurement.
{"formula": "Y5MgRh4", "space_group": "P4/mmm", "property": "relaxed structure and formation energy", "method": {"name": "r²SCAN", "program": "dft", "known_error": "On alloys and other crystals with few anions or none in our tests, it missed measured formation enthalpies by 0.05 eV per atom and volumes by 1.5% on average. Its competing phases and elements may have used any of our builds. Put on one zero, their energies agreed within 0.13 meV per atom in nine of ten, but about one magnetic run in fifty ended in another state."}, "notes": ["A learned potential took the relaxation's first steps, and DFT finished it. No distortion of lower symmetry was looked for, except any that an order of spins or orbitals brings, so the crystal may be unstable against one.", "The hull is built from a list of measured and predicted phases of these elements, in the same method. Most of those were relaxed by a learned potential and then loosely by DFT, which in a few left the potential's cell as it was.", "In our tests the cohesive energies of 22 transition metals missed by 0.4 eV per atom on average, and a compound carries its elements' errors in proportion.", "The states at the Fermi level are averaged over about 0.1 eV.", "A label such as Y1 counts that element's sites, in the structure's order.", "The formation energy is relative to hcp Y (ferromagnetic in r²SCAN, unlike the real metal; the moments lower that metal by about 40 meV per Y atom), hcp Mg and fcc Rh.", "Our list of phases has no other structure of this formula, so none was compared."], "structure": {"cell": {"a": 3.454, "c": 18.034}, "sites": [["Y", "1a", 0, 0, 0], ["Y", "2g", 0, 0, 0.1872], ["Y", "2g", 0, 0, 0.3726], ["Mg", "1d", 0.5, 0.5, 0.5], ["Rh", "2h", 0.5, 0.5, 0.094], ["Rh", "2h", 0.5, 0.5, 0.2841]], "relaxed_in": "r²SCAN", "before_relaxation": {"source": "a calculated one from the Alexandria database", "space_group": "P4/mmm", "cell": {"a": 3.485, "c": 17.906}, "sites": [["Y", "1a", 0, 0, 0], ["Y", "2g", 0, 0, 0.1896], ["Y", "2g", 0, 0, 0.3762], ["Mg", "1d", 0.5, 0.5, 0.5], ["Rh", "2h", 0.5, 0.5, 0.0951], ["Rh", "2h", 0.5, 0.5, 0.2875]]}}, "values": {"formation_energy_eV_per_atom": -0.721, "energy_above_hull_meV_per_atom": 36, "cohesive_energy_eV_per_atom": 5.13, "band_gap_eV": 0.0, "states_at_fermi_level_per_eV_per_atom": 0.55, "unenhanced_sommerfeld_coefficient_mJ_per_K2_per_mol_of_atoms": 1.29, "density_g_per_cm3": 6.8, "volume_Å3_per_atom": 21.51, "magnetic_order": "none", "dimensions_of_bonding": 3, "is_polar": false, "nearest_neighbours_Å": {"Y–Rh": 2.92, "Y–Mg": 3.35}, "neighbours": {"Y1": "8 Rh at 2.97 Å and 6 Y (2 at 3.38 and 4 at 3.45 Å)", "Y2": "8 Rh (4 at 2.97 and 4 at 3.00 Å) and 6 Y (1 at 3.34, 1 at 3.38 and 4 at 3.45 Å)", "Y3": "4 Rh at 2.92 Å, 5 Y (1 at 3.34 and 4 at 3.45 Å) and 4 Mg at 3.35 Å", "Mg": "8 Y at 3.35 Å and 4 Mg at 3.45 Å", "Rh1": "8 Y at 2.97 Å and 6 Rh (1 at 3.39, 1 at 3.43 and 4 at 3.45 Å)", "Rh2": "8 Y (4 at 2.92 and 4 at 3.00 Å) and 5 Rh (1 at 3.43 and 4 at 3.45 Å)"}, "shortest_distances_of_other_pairs_Å": {"Mg–Rh": 3.89}, "lowest_mixture_of_other_formulas": [{"formula": "Y5Rh3", "space_group": "P4/ncc", "share_of_atoms": 0.4, "formation_energy_eV_per_atom": -0.737, "structure_is_by_analogy": true}, {"formula": "YRh", "space_group": "Pm-3m", "share_of_atoms": 0.3, "formation_energy_eV_per_atom": -0.874, "structure_is_from": "the Materials Project"}, {"formula": "YMgRh", "space_group": "Pnma", "share_of_atoms": 0.3, "formation_energy_eV_per_atom": -0.664, "structure_is_by_analogy": true}], "energy_above_that_mixture_meV_per_atom": 36}, "notes_on_the_results": {"notes": ["No lower state came from starting with parallel or opposed spins."]}, "run_times": {"relaxation_and_ground_state": ["The learned potential PET-MAD, first guess at the structure, which DFT may not use (10 atoms): 11 s on 4 vCPUs (AMD EPYC).", "r²SCAN single point, 11 runs: from 10 s (10 atoms, 144 k-points, light settings) to 39 s (10 atoms, 144 k-points, spin-polarised, light settings) on 4 vCPUs (AMD EPYC), summing to 4.5 min.", "r²SCAN relaxation (10 atoms, 196 k-points, 5 steps): 12 s on 16 vCPUs (AMD EPYC).", "r²SCAN single point with band energies (10 atoms, 256 k-points, bands at 130 k-points): 9 s on 16 vCPUs (AMD EPYC).", "Together these used 25 vCPU-minutes."]}}